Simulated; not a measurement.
{"formula": "Cu3GaF8", "space_group": "C2", "property": "magnetic moments under pressure", "method": {"name": "r²SCAN, from cells of slightly less and more volume with the shape and atoms relaxed, at 0 K", "program": "dft", "known_error": "In our tests of r²SCAN on three strongly magnetic metals, the net moment's fall with pressure was within 12% of the measured one in two of them, but three times too small in YFe₂, and in 29 crystals whose d ln m/d ln V was 1 or more, another meta-GGA found no magnetic order in half, and typically differed by a factor of two in the rest."}, "notes": ["The remaining notes are on the crystal's structure and ground state.", "Without a U, r²SCAN can turn an insulating oxide or halide with moments into a metal.", "r²SCAN can give a metal moments that are too large, or that the real one lacks, and can choose the wrong order."], "caution": "Some of these results are doubtful; see the notes after them.", "structure": {"cell": {"a": 5.239, "b": 9.857, "c": 5.988, "beta": 92.63}, "sites": [["Cu", "2a", 0, 0, 0], ["Cu", "4c", 0.2447, 0.2473, 0.7551], ["Ga", "2b", 0, 0.9855, 0.5], ["F", "2a", 0, 0.1972, 0], ["F", "2a", 0, 0.7999, 0], ["F", "2b", 0, 0.1839, 0.5], ["F", "2b", 0, 0.7896, 0.5], ["F", "4c", 0.227, 0.0049, 0.756], ["F", "4c", 0.2379, 0.4714, 0.6952]], "relaxed_in": "r²SCAN", "starting_structure": "a calculated one from the Alexandria database"}, "values": {"log_moment_slope_with_log_volume": 0.04, "hydrostatic_bulk_modulus_GPa": 56.4}, "ground_state": {"method": "r²SCAN", "program": "dft", "energy_above_hull_meV_per_atom": 92, "magnetic_order": "ferromagnetic"}, "notes_on_the_results": {"notes": ["With 2% less and more volume (steps of 0.02 in ln V), and the shape and atoms relaxed, in the same magnetic order, the pressure changes by +1.18 and −1.07 GPa, which is a bulk modulus of 56.4 GPa. Each 1% of volume changes a by 0.49%, b by 0.39% and c by 0.12%, and the angles too.", "The integral of the spin density's size, which is 0.18 μB per atom, changes by −0.08% when squeezed and by +0.09% when stretched, so d ln m/d ln V is 0.04. The net moment doesn't change.", "In this method a strain lowers the structure's energy, so it is mechanically unstable, and these results are for it with its symmetry kept.", "The remaining notes are on the crystal's structure and ground state.", "The crystal's relaxation began in space group C222 with 12 atoms in the primitive cell, and didn't keep that symmetry."]}, "run_times": {"this_property": ["r²SCAN relaxation in a fixed cell, 9 runs (24 atoms, 320 k-points, spin-polarised): from 1.8 min (1 step) to 4.7 min (5 steps) on 16 vCPUs (AMD EPYC), summing to 31 min."]}}